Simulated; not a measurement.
{"material": "amorphous Nb₀.₉Zr₀.₁O₂.₄₅ on 4H-SiC", "family": "amorphous insulators on GaN and silicon carbide", "design": {"channel": "4H-SiC", "host": "Nb", "guest": "Zr", "share": 0.1, "nitrogen": 0}, "what": "one periodic stack of amorphous Nb₀.₉Zr₀.₁O₂.₄₅ and 4H-SiC(0001), with two interfaces", "formula": "Nb24Zr3C120H24O78Si120", "method": "Quenched from the melt with the learned potential PET-MAD, and partly relaxed in r²SCAN with the channel's inner planes held. The barriers use this stack's line-up, HSE06 edges for the channel, and dielectric-dependent PBE0 edges for the vibrating glass. The channel is two mirrored halves, whose backs are capped with hydrogen and face each other across a gap.", "check_against_measurements": {"summary": "Barriers for holes were compared with 18 photoemission values from three groups, mostly of simple oxides on GaN. A change of insulator within one group's values was 0.63 eV off, against 1.03 eV for predicting no change, but among the metal oxides alone it was hardly better than predicting no change. Barriers for electrons failed the same check (1.6 eV off, no better than no change), and oxynitrides, the interface's own dipole and the other properties are unchecked.", "properties": {"barrier for holes": {"bar": "missed, with an error in a change of 0.63 eV, where 0.5 was allowed and predicting no change gives 1.03", "least_change_taken_as_resolved": "0.65 eV"}}, "failed": {"barrier for electrons": "an error in a change of 1.63 eV, against a bar of 0.50 and 1.60 for predicting no change"}}, "known_limit": "Against 12 measured cases on GaN and SiC, ten of this method's conduction edges were within about 0.8 eV, as often high as low. MgO's was about 3 eV too low, and that of an oxide of Al and Ti 1.5 eV too high. So a change in the barrier for electrons between insulators was no better than predicting none.", "caveats": ["By our own rule, a cell is partly crystallised if its cations' strongest Bragg peak is over half a perfect crystal's. Glassy ones have 0.15 to 0.4 of it, and some lie between.", "The hybrid's gaps of these glasses can miss those of real films by about 2 eV either way. Silica's is 9.9 eV against a measured 8.9 (Afanas'ev and Stesmans, 2000), and MgO's barriers on GaN are 2.3 eV for holes and 0.1 for electrons, against a measured 1.2 and 2.8 (Supardan and colleagues, 2019)."], "quench_ps": 13.8, "partly_crystallised": false, "strongest_bragg_peak_of_the_cations": 0.348, "barriers_ev": {"electrons": -0.533, "holes": 2.777}, "r2scan_gap_at_one_k_point_ev": 0.731, "largest_force_left_ev_angstrom": 0.175, "structure_from_learned_potential": {"lattice_angstrom": [[9.228, 5.328, 0.0], [-9.228, 5.328, 0.0], [0.0, 0.0, 49.538]], "sites_fractional": [["Si", 0.0014, 0.502, 0.5527], ["Si", 0.1669, 0.8333, 0.5529], ["Si", 0.0022, 0.0002, 0.5547], ["Si", 0.167, 0.3363, 0.5531], ["Si", 0.3327, 0.6674, 0.5528], ["Si", 0.3328, 0.1665, 0.5544], ["Si", 0.5013, 0.5021, 0.5546], ["Si", 0.6655, 0.8311, 0.5546], ["Si", 0.4995, 0.9996, 0.5522], ["Si", 0.6686, 0.3321, 0.5547], ["Si", 0.8343, 0.6673, 0.552], ["Si", 0.8327, 0.1674, 0.5546], ["C", 0.1671, 0.6676, 0.5399], ["C", 0.3326, 0.0005, 0.5404], ["C", 0.1669, 0.1683, 0.5412], ["C", 0.3347, 0.5017, 0.5406], ["C", 0.5002, 0.8326, 0.5404], ["C", 0.5009, 0.3337, 0.5422], ["C", 0.6673, 0.6667, 0.5406], ["C", 0.8339, 0.9998, 0.5423], ["C", 0.6667, 0.1661, 0.5406], ["C", 0.8336, 0.4994, 0.5405], ["C", 0.0014, 0.8348, 0.5403], ["C", 0.9992, 0.3339, 0.5406], ["Si", 0.1667, 0.6668, 0.5022], ["Si", 0.333, 0.0002, 0.5024], ["Si", 0.1666, 0.1669, 0.5029], ["Si", 0.3338, 0.5003, 0.5026], ["Si", 0.5002, 0.833, 0.5025], ["Si", 0.5002, 0.3334, 0.5033], ["Si", 0.6665, 0.6667, 0.5026], ["Si", 0.8334, 0.9999, 0.5034], ["Si", 0.6668, 0.1667, 0.5027], ["Si", 0.8331, 0.4994, 0.5025], ["Si", 0.0003, 0.8339, 0.5024], ["Si", 0.9996, 0.3332, 0.5026], ["C", 0.1667, 0.5, 0.4898], ["C", 0.3333, 0.8333, 0.4898], ["C", 0.1667, 1.0, 0.4898], ["C", 0.3333, 0.3333, 0.4898], ["C", 0.5, 0.6667, 0.4898], ["C", 0.5, 0.1667, 0.4898], ["C", 0.6667, 0.5, 0.4898], ["C", 0.8333, 0.8333, 0.4898], ["C", 0.6667, 1.0, 0.4898], ["C", 0.8333, 0.3333, 0.4898], ["C", 0.0, 0.6667, 0.4898], ["C", 0.0, 0.1667, 0.4898], ["Si", 0.1667, 0.5, 0.4515], ["Si", 0.3333, 0.8333, 0.4515], ["Si", 0.1667, 1.0, 0.4515], ["Si", 0.3333, 0.3333, 0.4515], ["Si", 0.5, 0.6667, 0.4515], ["Si", 0.5, 0.1667, 0.4515], ["Si", 0.6667, 0.5, 0.4515], ["Si", 0.8333, 0.8333, 0.4515], ["Si", 0.6667, 1.0, 0.4515], ["Si", 0.8333, 0.3333, 0.4515], ["Si", 0.0, 0.6667, 0.4515], ["Si", 0.0, 0.1667, 0.4515], ["C", 0.1667, 0.6667, 0.4388], ["C", 0.3333, 0.0, 0.4388], ["C", 0.1667, 0.1667, 0.4388], ["C", 0.3333, 0.5, 0.4388], ["C", 0.5, 0.8333, 0.4388], ["C", 0.5, 0.3333, 0.4388], ["C", 0.6667, 0.6667, 0.4388], ["C", 0.8333, 0.0, 0.4388], ["C", 0.6667, 0.1667, 0.4388], ["C", 0.8333, 0.5, 0.4388], ["C", 0.0, 0.8333, 0.4388], ["C", 0.0, 0.3333, 0.4388], ["Si", 0.1667, 0.6667, 0.4007], ["Si", 0.3333, 0.0, 0.4007], ["Si", 0.1667, 0.1667, 0.4007], ["Si", 0.3333, 0.5, 0.4007], ["Si", 0.5, 0.8333, 0.4007], ["Si", 0.5, 0.3333, 0.4007], ["Si", 0.6667, 0.6667, 0.4007], ["Si", 0.8333, 0.0, 0.4007], ["Si", 0.6667, 0.1667, 0.4007], ["Si", 0.8333, 0.5, 0.4007], ["Si", 0.0, 0.8333, 0.4007], ["Si", 0.0, 0.3333, 0.4007], ["C", 1.0, 0.5, 0.3881], ["C", 0.1667, 0.8333, 0.3881], ["C", 0.0, 0.0, 0.3881], ["C", 0.1667, 0.3333, 0.3881], ["C", 0.3333, 0.6667, 0.3881], ["C", 0.3333, 0.1667, 0.3881], ["C", 0.5, 0.5, 0.3881], ["C", 0.6667, 0.8333, 0.3881], ["C", 0.5, 1.0, 0.3881], ["C", 0.6667, 0.3333, 0.3881], ["C", 0.8333, 0.6667, 0.3881], ["C", 0.8333, 0.1667, 0.3881], ["Si", 1.0, 0.5, 0.3499], ["Si", 0.1667, 0.8333, 0.3499], ["Si", 0.0, 0.0, 0.3499], ["Si", 0.1667, 0.3333, 0.3499], ["Si", 0.3333, 0.6667, 0.3499], ["Si", 0.3333, 0.1667, 0.3499], ["Si", 0.5, 0.5, 0.3499], ["Si", 0.6667, 0.8333, 0.3499], ["Si", 0.5, 1.0, 0.3499], ["Si", 0.6667, 0.3333, 0.3499], ["Si", 0.8333, 0.6667, 0.3499], ["Si", 0.8333, 0.1667, 0.3499], ["C", 0.1667, 0.6667, 0.3372], ["C", 0.3333, 0.0, 0.3372], ["C", 0.1667, 0.1667, 0.3372], ["C", 0.3333, 0.5, 0.3372], ["C", 0.5, 0.8333, 0.3372], ["C", 0.5, 0.3333, 0.3372], ["C", 0.6667, 0.6667, 0.3372], ["C", 0.8333, 0.0, 0.3372], ["C", 0.6667, 0.1667, 0.3372], ["C", 0.8333, 0.5, 0.3372], ["C", 0.0, 0.8333, 0.3372], ["C", 0.0, 0.3333, 0.3372], ["H", 0.1667, 0.6667, 0.3156], ["H", 0.3333, 0.0, 0.3156], ["H", 0.1667, 0.1667, 0.3156], ["H", 0.3333, 0.5, 0.3156], ["H", 0.5, 0.8333, 0.3156], ["H", 0.5, 0.3333, 0.3156], ["H", 0.6667, 0.6667, 0.3156], ["H", 0.8333, 0.0, 0.3156], ["H", 0.6667, 0.1667, 0.3156], ["H", 0.8333, 0.5, 0.3156], ["H", 0.0, 0.8333, 0.3156], ["H", 0.0, 0.3333, 0.3156], ["Si", 0.0012, 0.5031, 0.0003], ["Si", 0.1647, 0.8375, 0.0025], ["Si", 0.9976, 0.003, 0.9993], ["Si", 0.1752, 0.3439, 0.9969], ["Si", 0.3357, 0.6715, 0.9998], ["Si", 0.3321, 0.1639, 0.9986], ["Si", 0.5047, 0.5053, 0.9999], ["Si", 0.6674, 0.837, 0.0009], ["Si", 0.4985, 0.0021, 0.0008], ["Si", 0.666, 0.3331, 0.0005], ["Si", 0.8348, 0.6701, 0.0009], ["Si", 0.8309, 0.1669, 0.0001], ["C", 0.1673, 0.6693, 0.0129], ["C", 0.3327, 0.0017, 0.0136], ["C", 0.1682, 0.1719, 0.0105], ["C", 0.3368, 0.505, 0.0123], ["C", 0.4995, 0.8361, 0.0129], ["C", 0.4984, 0.3334, 0.0118], ["C", 0.6691, 0.6698, 0.0133], ["C", 0.834, 0.004, 0.0134], ["C", 0.6664, 0.1679, 0.0134], ["C", 0.8335, 0.5012, 0.0127], ["C", 0.9983, 0.837, 0.0136], ["C", 0.0029, 0.3356, 0.0108], ["Si", 0.1669, 0.6669, 0.051], ["Si", 0.3334, 0.0007, 0.0512], ["Si", 0.1672, 0.1682, 0.0498], ["Si", 0.3338, 0.5006, 0.0505], ["Si", 0.4997, 0.8336, 0.0509], ["Si", 0.4992, 0.3329, 0.0504], ["Si", 0.6671, 0.6671, 0.051], ["Si", 0.8336, 0.0008, 0.051], ["Si", 0.6667, 0.1666, 0.0511], ["Si", 0.8333, 0.5, 0.0509], ["Si", 0.9993, 0.8342, 0.0512], ["Si", 0.0009, 0.3335, 0.0501], ["C", 0.1667, 0.5, 0.0634], ["C", 0.3333, 0.8333, 0.0634], ["C", 0.1667, 1.0, 0.0634], ["C", 0.3333, 0.3333, 0.0634], ["C", 0.5, 0.6667, 0.0634], ["C", 0.5, 0.1667, 0.0634], ["C", 0.6667, 0.5, 0.0634], ["C", 0.8333, 0.8333, 0.0634], ["C", 0.6667, 1.0, 0.0634], ["C", 0.8333, 0.3333, 0.0634], ["C", 0.0, 0.6667, 0.0634], ["C", 0.0, 0.1667, 0.0634], ["Si", 0.1667, 0.5, 0.1017], ["Si", 0.3333, 0.8333, 0.1017], ["Si", 0.1667, 1.0, 0.1017], ["Si", 0.3333, 0.3333, 0.1017], ["Si", 0.5, 0.6667, 0.1017], ["Si", 0.5, 0.1667, 0.1017], ["Si", 0.6667, 0.5, 0.1017], ["Si", 0.8333, 0.8333, 0.1017], ["Si", 0.6667, 1.0, 0.1017], ["Si", 0.8333, 0.3333, 0.1017], ["Si", 0.0, 0.6667, 0.1017], ["Si", 0.0, 0.1667, 0.1017], ["C", 0.1667, 0.6667, 0.1144], ["C", 0.3333, 0.0, 0.1144], ["C", 0.1667, 0.1667, 0.1144], ["C", 0.3333, 0.5, 0.1144], ["C", 0.5, 0.8333, 0.1144], ["C", 0.5, 0.3333, 0.1144], ["C", 0.6667, 0.6667, 0.1144], ["C", 0.8333, 0.0, 0.1144], ["C", 0.6667, 0.1667, 0.1144], ["C", 0.8333, 0.5, 0.1144], ["C", 0.0, 0.8333, 0.1144], ["C", 0.0, 0.3333, 0.1144], ["Si", 0.1667, 0.6667, 0.1525], ["Si", 0.3333, 0.0, 0.1525], ["Si", 0.1667, 0.1667, 0.1525], ["Si", 0.3333, 0.5, 0.1525], ["Si", 0.5, 0.8333, 0.1525], ["Si", 0.5, 0.3333, 0.1525], ["Si", 0.6667, 0.6667, 0.1525], ["Si", 0.8333, 0.0, 0.1525], ["Si", 0.6667, 0.1667, 0.1525], ["Si", 0.8333, 0.5, 0.1525], ["Si", 0.0, 0.8333, 0.1525], ["Si", 0.0, 0.3333, 0.1525], ["C", 1.0, 0.5, 0.1651], ["C", 0.1667, 0.8333, 0.1651], ["C", 0.0, 0.0, 0.1651], ["C", 0.1667, 0.3333, 0.1651], ["C", 0.3333, 0.6667, 0.1651], ["C", 0.3333, 0.1667, 0.1651], ["C", 0.5, 0.5, 0.1651], ["C", 0.6667, 0.8333, 0.1651], ["C", 0.5, 1.0, 0.1651], ["C", 0.6667, 0.3333, 0.1651], ["C", 0.8333, 0.6667, 0.1651], ["C", 0.8333, 0.1667, 0.1651], ["Si", 1.0, 0.5, 0.2033], ["Si", 0.1667, 0.8333, 0.2033], ["Si", 0.0, 0.0, 0.2033], ["Si", 0.1667, 0.3333, 0.2033], ["Si", 0.3333, 0.6667, 0.2033], ["Si", 0.3333, 0.1667, 0.2033], ["Si", 0.5, 0.5, 0.2033], ["Si", 0.6667, 0.8333, 0.2033], ["Si", 0.5, 1.0, 0.2033], ["Si", 0.6667, 0.3333, 0.2033], ["Si", 0.8333, 0.6667, 0.2033], ["Si", 0.8333, 0.1667, 0.2033], ["C", 0.1667, 0.6667, 0.216], ["C", 0.3333, 0.0, 0.216], ["C", 0.1667, 0.1667, 0.216], ["C", 0.3333, 0.5, 0.216], ["C", 0.5, 0.8333, 0.216], ["C", 0.5, 0.3333, 0.216], ["C", 0.6667, 0.6667, 0.216], ["C", 0.8333, 0.0, 0.216], ["C", 0.6667, 0.1667, 0.216], ["C", 0.8333, 0.5, 0.216], ["C", 0.0, 0.8333, 0.216], ["C", 0.0, 0.3333, 0.216], ["H", 0.1667, 0.6667, 0.2376], ["H", 0.3333, 0.0, 0.2376], ["H", 0.1667, 0.1667, 0.2376], ["H", 0.3333, 0.5, 0.2376], ["H", 0.5, 0.8333, 0.2376], ["H", 0.5, 0.3333, 0.2376], ["H", 0.6667, 0.6667, 0.2376], ["H", 0.8333, 0.0, 0.2376], ["H", 0.6667, 0.1667, 0.2376], ["H", 0.8333, 0.5, 0.2376], ["H", 0.0, 0.8333, 0.2376], ["H", 0.0, 0.3333, 0.2376], ["Nb", 0.5373, 0.9203, 0.8953], ["O", 0.8489, 0.6682, 0.5851], ["O", 0.7378, 0.7601, 0.9225], ["O", 0.0199, 0.9991, 0.5875], ["O", 0.6937, 0.937, 0.8738], ["Nb", 0.5377, 0.6642, 0.6147], ["O", 0.431, 0.9251, 0.8653], ["O", 0.8442, 0.6669, 0.9675], ["O", 0.2202, 0.0034, 0.8578], ["Nb", 0.3627, 0.8537, 0.6116], ["O", 0.9906, 0.3034, 0.8739], ["O", 0.4717, 0.0511, 0.919], ["O", 0.1704, 0.1448, 0.6376], ["O", 0.4368, 0.5057, 0.9175], ["O", 0.0297, 0.8216, 0.6344], ["O", 0.7519, 0.303, 0.9178], ["O", 0.4834, 0.8135, 0.6301], ["O", 0.7998, 0.1443, 0.8248], ["O", 0.515, 0.1305, 0.7118], ["O", 0.1932, 0.9477, 0.6916], ["O", 0.6817, 0.1756, 0.6383], ["O", 0.908, 0.3799, 0.7853], ["O", 0.6834, 0.3273, 0.5872], ["Nb", 0.251, 0.8607, 0.8469], ["O", 0.8328, 0.7992, 0.8291], ["O", 0.8114, 0.1586, 0.9668], ["O", 0.9638, 0.8213, 0.8783], ["O", 0.0102, 0.5139, 0.5864], ["O", 0.4361, 0.7524, 0.9128], ["Nb", 0.8311, 0.1291, 0.8596], ["Zr", 0.8499, 0.1717, 0.7809], ["Nb", 0.2912, 0.9833, 0.9393], ["O", 0.2027, 0.3812, 0.964], ["Nb", 0.8403, 0.6681, 0.8524], ["O", 0.1658, 0.4991, 0.9123], ["Zr", 0.8217, 0.9499, 0.9396], ["O", 0.8056, 0.5259, 0.8209], ["O", 0.6669, 0.5777, 0.8701], ["Nb", 0.071, 0.0258, 0.8821], ["O", 0.3086, 0.966, 0.6325], ["Nb", 0.6619, 0.1681, 0.9438], ["O", 0.4852, 0.9855, 0.5852], ["Nb", 0.1485, 0.7905, 0.665], ["O", 0.6929, 0.0263, 0.9237], ["O", 0.1664, 0.8269, 0.5864], ["Nb", 0.0073, 0.6619, 0.9441], ["O", 0.3238, 0.6695, 0.5864], ["Nb", 0.3466, 0.9461, 0.71], ["O", 0.851, 0.4969, 0.6294], ["Nb", 0.9452, 0.9864, 0.8086], ["Nb", 0.6942, 0.3557, 0.8824], ["O", 0.4923, 0.0122, 0.9679], ["O", 0.0019, 0.3572, 0.6309], ["O", 0.1675, 0.6733, 0.6292], ["O", 0.9596, 0.0558, 0.9063], ["Nb", 0.305, 0.5405, 0.937], ["Nb", 0.9709, 0.6565, 0.611], ["O", 0.6669, 0.3222, 0.9674], ["Nb", 0.1545, 0.4961, 0.8685], ["O", 0.0605, 0.732, 0.8311], ["O", 0.0748, 0.9409, 0.7893], ["Nb", 0.1913, 0.863, 0.7814], ["Zr", 0.6573, 0.565, 0.9351], ["O", 0.3252, 0.9083, 0.8096], ["O", 0.3192, 0.153, 0.5872], ["O", 0.8303, 0.178, 0.5872], ["O", 0.1513, 0.8419, 0.9694], ["O", 0.5215, 0.5178, 0.9673], ["O", 0.9803, 0.0609, 0.85], ["O", 0.3241, 0.1338, 0.9657], ["O", 0.0317, 0.1795, 0.7975], ["O", 0.194, 0.6859, 0.8704], ["O", 0.1868, 0.0199, 0.9162], ["O", 0.324, 0.8111, 0.684], ["O", 0.6299, 0.1194, 0.7718], ["O", 0.2657, 0.9208, 0.747], ["O", 0.3347, 0.5222, 0.6311], ["O", 0.8282, 0.1361, 0.7398], ["O", 0.0876, 0.4875, 0.8319], ["O", 0.6598, 0.6661, 0.637], ["Nb", 0.6327, 0.0827, 0.7363], ["O", 0.1674, 0.3554, 0.5859], ["O", 0.3327, 0.6716, 0.9666], ["Nb", 0.1725, 0.0326, 0.6136], ["O", 0.8576, 0.5823, 0.921], ["O", 0.9816, 0.9969, 0.9668], ["O", 0.5161, 0.3068, 0.8619], ["Nb", 0.972, 0.5332, 0.809], ["Nb", 0.1689, 0.4811, 0.6135], ["O", 0.6884, 0.1817, 0.8727], ["O", 0.3314, 0.4986, 0.8653], ["O", 0.5044, 0.5167, 0.5871], ["Nb", 0.7994, 0.2933, 0.6147], ["O", 0.0783, 0.6661, 0.7792], ["O", 0.0079, 0.5197, 0.9667], ["O", 0.1772, 0.7756, 0.925], ["O", 0.4941, 0.8959, 0.7306], ["O", 0.6515, 0.8134, 0.587], ["Nb", 0.4279, 0.3947, 0.8814], ["O", 0.0141, 0.6455, 0.6812], ["O", 0.2524, 0.2363, 0.8851], ["O", 0.7919, 0.9489, 0.7883], ["O", 0.6716, 0.8425, 0.9688], ["O", 0.869, 0.4969, 0.8697], ["O", 0.5685, 0.3842, 0.9096]]}, "structure_after_r2scan": {"lattice_angstrom": [[9.228, 5.328, 0.0], [-9.228, 5.328, 0.0], [0.0, 0.0, 49.538]], "sites_fractional": [["Si", 0.0004, 0.5012, 0.5522], ["Si", 0.1658, 0.8324, 0.5526], ["Si", 0.001, 0.9992, 0.5543], ["Si", 0.166, 0.3356, 0.5527], ["Si", 0.3313, 0.6666, 0.5526], ["Si", 0.3318, 0.1655, 0.554], ["Si", 0.4999, 0.501, 0.5541], ["Si", 0.6642, 0.8302, 0.5543], ["Si", 0.498, 0.9983, 0.5521], ["Si", 0.6675, 0.3312, 0.5542], ["Si", 0.8332, 0.6664, 0.5515], ["Si", 0.8319, 0.1663, 0.554], ["C", 0.1662, 0.6669, 0.5399], ["C", 0.3318, 0.9999, 0.5404], ["C", 0.1662, 0.1678, 0.5412], ["C", 0.3337, 0.501, 0.5405], ["C", 0.4993, 0.832, 0.5404], ["C", 0.4999, 0.3328, 0.5421], ["C", 0.6664, 0.666, 0.5405], ["C", 0.8329, 0.9988, 0.5422], ["C", 0.6654, 0.1648, 0.5406], ["C", 0.8325, 0.4986, 0.5403], ["C", 0.0003, 0.8339, 0.5402], ["C", 0.9983, 0.3332, 0.5405], ["Si", 0.1666, 0.6667, 0.5021], ["Si", 0.3328, 0.0, 0.5024], ["Si", 0.1665, 0.1668, 0.5028], ["Si", 0.3336, 0.5003, 0.5025], ["Si", 0.5, 0.8328, 0.5025], ["Si", 0.4999, 0.3331, 0.5032], ["Si", 0.6664, 0.6665, 0.5025], ["Si", 0.8332, 0.9996, 0.5032], ["Si", 0.6664, 0.1663, 0.5026], ["Si", 0.8329, 0.4993, 0.5023], ["Si", 0.0002, 0.8338, 0.5023], ["Si", 0.9994, 0.3331, 0.5025], ["C", 0.1667, 0.5, 0.4898], ["C", 0.3333, 0.8333, 0.4898], ["C", 0.1667, 1.0, 0.4898], ["C", 0.3333, 0.3333, 0.4898], ["C", 0.5, 0.6667, 0.4898], ["C", 0.5, 0.1667, 0.4898], ["C", 0.6667, 0.5, 0.4898], ["C", 0.8333, 0.8333, 0.4898], ["C", 0.6667, 1.0, 0.4898], ["C", 0.8333, 0.3333, 0.4898], ["C", 0.0, 0.6667, 0.4898], ["C", 0.0, 0.1667, 0.4898], ["Si", 0.1667, 0.5, 0.4515], ["Si", 0.3333, 0.8333, 0.4515], ["Si", 0.1667, 1.0, 0.4515], ["Si", 0.3333, 0.3333, 0.4515], ["Si", 0.5, 0.6667, 0.4515], ["Si", 0.5, 0.1667, 0.4515], ["Si", 0.6667, 0.5, 0.4515], ["Si", 0.8333, 0.8333, 0.4515], ["Si", 0.6667, 1.0, 0.4515], ["Si", 0.8333, 0.3333, 0.4515], ["Si", 0.0, 0.6667, 0.4515], ["Si", 0.0, 0.1667, 0.4515], ["C", 0.1667, 0.6667, 0.4388], ["C", 0.3333, 0.0, 0.4388], ["C", 0.1667, 0.1667, 0.4388], ["C", 0.3333, 0.5, 0.4388], ["C", 0.5, 0.8333, 0.4388], ["C", 0.5, 0.3333, 0.4388], ["C", 0.6667, 0.6667, 0.4388], ["C", 0.8333, 0.0, 0.4388], ["C", 0.6667, 0.1667, 0.4388], ["C", 0.8333, 0.5, 0.4388], ["C", 0.0, 0.8333, 0.4388], ["C", 0.0, 0.3333, 0.4388], ["Si", 0.1667, 0.6667, 0.4007], ["Si", 0.3333, 0.0, 0.4007], ["Si", 0.1667, 0.1667, 0.4007], ["Si", 0.3333, 0.5, 0.4007], ["Si", 0.5, 0.8333, 0.4007], ["Si", 0.5, 0.3333, 0.4007], ["Si", 0.6667, 0.6667, 0.4007], ["Si", 0.8333, 0.0, 0.4007], ["Si", 0.6667, 0.1667, 0.4007], ["Si", 0.8333, 0.5, 0.4007], ["Si", 0.0, 0.8333, 0.4007], ["Si", 0.0, 0.3333, 0.4007], ["C", 1.0, 0.5, 0.3881], ["C", 0.1667, 0.8333, 0.3881], ["C", 0.0, 0.0, 0.3881], ["C", 0.1667, 0.3333, 0.3881], ["C", 0.3333, 0.6667, 0.3881], ["C", 0.3333, 0.1667, 0.3881], ["C", 0.5, 0.5, 0.3881], ["C", 0.6667, 0.8333, 0.3881], ["C", 0.5, 1.0, 0.3881], ["C", 0.6667, 0.3333, 0.3881], ["C", 0.8333, 0.6667, 0.3881], ["C", 0.8333, 0.1667, 0.3881], ["Si", 1.0, 0.5, 0.3499], ["Si", 0.1667, 0.8333, 0.3499], ["Si", 0.0, 0.0, 0.3499], ["Si", 0.1667, 0.3333, 0.3499], ["Si", 0.3333, 0.6667, 0.3499], ["Si", 0.3333, 0.1667, 0.3499], ["Si", 0.5, 0.5, 0.3499], ["Si", 0.6667, 0.8333, 0.3499], ["Si", 0.5, 1.0, 0.3499], ["Si", 0.6667, 0.3333, 0.3499], ["Si", 0.8333, 0.6667, 0.3499], ["Si", 0.8333, 0.1667, 0.3499], ["C", 0.1667, 0.6667, 0.3372], ["C", 0.3333, 0.0, 0.3372], ["C", 0.1667, 0.1667, 0.3372], ["C", 0.3333, 0.5, 0.3372], ["C", 0.5, 0.8333, 0.3372], ["C", 0.5, 0.3333, 0.3372], ["C", 0.6667, 0.6667, 0.3372], ["C", 0.8333, 0.0, 0.3372], ["C", 0.6667, 0.1667, 0.3372], ["C", 0.8333, 0.5, 0.3372], ["C", 0.0, 0.8333, 0.3372], ["C", 0.0, 0.3333, 0.3372], ["H", 0.1667, 0.6667, 0.3156], ["H", 0.3333, 0.0, 0.3156], ["H", 0.1667, 0.1667, 0.3156], ["H", 0.3333, 0.5, 0.3156], ["H", 0.5, 0.8333, 0.3156], ["H", 0.5, 0.3333, 0.3156], ["H", 0.6667, 0.6667, 0.3156], ["H", 0.8333, 0.0, 0.3156], ["H", 0.6667, 0.1667, 0.3156], ["H", 0.8333, 0.5, 0.3156], ["H", 0.0, 0.8333, 0.3156], ["H", 0.0, 0.3333, 0.3156], ["Si", 0.0013, 0.5, 0.0006], ["Si", 0.1648, 0.8344, 0.0028], ["Si", 0.9958, 0.9988, 0.9989], ["Si", 0.1738, 0.3383, 0.9979], ["Si", 0.3344, 0.6666, 0.9999], ["Si", 0.3312, 0.161, 0.9987], ["Si", 0.503, 0.5024, 0.9998], ["Si", 0.6667, 0.8342, 0.0005], ["Si", 0.4976, 0.9989, 0.001], ["Si", 0.6651, 0.3313, 0.9997], ["Si", 0.8353, 0.6665, 0.0008], ["Si", 0.8318, 0.1657, 0.0006], ["C", 0.1672, 0.6667, 0.0129], ["C", 0.3327, 0.9994, 0.0136], ["C", 0.1665, 0.1669, 0.0105], ["C", 0.3361, 0.5014, 0.0126], ["C", 0.499, 0.833, 0.0126], ["C", 0.498, 0.3313, 0.0114], ["C", 0.6689, 0.6672, 0.0127], ["C", 0.8333, 0.0013, 0.0131], ["C", 0.6658, 0.1664, 0.013], ["C", 0.8329, 0.4978, 0.0125], ["C", 0.9981, 0.8344, 0.0133], ["C", 0.0028, 0.3332, 0.0112], ["Si", 0.1669, 0.6664, 0.051], ["Si", 0.3334, 0.0002, 0.0513], ["Si", 0.1666, 0.1669, 0.0499], ["Si", 0.3338, 0.5, 0.0506], ["Si", 0.4996, 0.8331, 0.0508], ["Si", 0.4992, 0.3325, 0.0503], ["Si", 0.6671, 0.6667, 0.0508], ["Si", 0.8335, 0.0002, 0.0509], ["Si", 0.6664, 0.1665, 0.051], ["Si", 0.8329, 0.4993, 0.0508], ["Si", 0.999, 0.8337, 0.0511], ["Si", 0.0009, 0.3331, 0.0504], ["C", 0.1667, 0.5, 0.0634], ["C", 0.3333, 0.8333, 0.0634], ["C", 0.1667, 1.0, 0.0634], ["C", 0.3333, 0.3333, 0.0634], ["C", 0.5, 0.6667, 0.0634], ["C", 0.5, 0.1667, 0.0634], ["C", 0.6667, 0.5, 0.0634], ["C", 0.8333, 0.8333, 0.0634], ["C", 0.6667, 1.0, 0.0634], ["C", 0.8333, 0.3333, 0.0634], ["C", 0.0, 0.6667, 0.0634], ["C", 0.0, 0.1667, 0.0634], ["Si", 0.1667, 0.5, 0.1017], ["Si", 0.3333, 0.8333, 0.1017], ["Si", 0.1667, 1.0, 0.1017], ["Si", 0.3333, 0.3333, 0.1017], ["Si", 0.5, 0.6667, 0.1017], ["Si", 0.5, 0.1667, 0.1017], ["Si", 0.6667, 0.5, 0.1017], ["Si", 0.8333, 0.8333, 0.1017], ["Si", 0.6667, 1.0, 0.1017], ["Si", 0.8333, 0.3333, 0.1017], ["Si", 0.0, 0.6667, 0.1017], ["Si", 0.0, 0.1667, 0.1017], ["C", 0.1667, 0.6667, 0.1144], ["C", 0.3333, 0.0, 0.1144], ["C", 0.1667, 0.1667, 0.1144], ["C", 0.3333, 0.5, 0.1144], ["C", 0.5, 0.8333, 0.1144], ["C", 0.5, 0.3333, 0.1144], ["C", 0.6667, 0.6667, 0.1144], ["C", 0.8333, 0.0, 0.1144], ["C", 0.6667, 0.1667, 0.1144], ["C", 0.8333, 0.5, 0.1144], ["C", 0.0, 0.8333, 0.1144], ["C", 0.0, 0.3333, 0.1144], ["Si", 0.1667, 0.6667, 0.1525], ["Si", 0.3333, 0.0, 0.1525], ["Si", 0.1667, 0.1667, 0.1525], ["Si", 0.3333, 0.5, 0.1525], ["Si", 0.5, 0.8333, 0.1525], ["Si", 0.5, 0.3333, 0.1525], ["Si", 0.6667, 0.6667, 0.1525], ["Si", 0.8333, 0.0, 0.1525], ["Si", 0.6667, 0.1667, 0.1525], ["Si", 0.8333, 0.5, 0.1525], ["Si", 0.0, 0.8333, 0.1525], ["Si", 0.0, 0.3333, 0.1525], ["C", 1.0, 0.5, 0.1651], ["C", 0.1667, 0.8333, 0.1651], ["C", 0.0, 0.0, 0.1651], ["C", 0.1667, 0.3333, 0.1651], ["C", 0.3333, 0.6667, 0.1651], ["C", 0.3333, 0.1667, 0.1651], ["C", 0.5, 0.5, 0.1651], ["C", 0.6667, 0.8333, 0.1651], ["C", 0.5, 1.0, 0.1651], ["C", 0.6667, 0.3333, 0.1651], ["C", 0.8333, 0.6667, 0.1651], ["C", 0.8333, 0.1667, 0.1651], ["Si", 1.0, 0.5, 0.2033], ["Si", 0.1667, 0.8333, 0.2033], ["Si", 0.0, 0.0, 0.2033], ["Si", 0.1667, 0.3333, 0.2033], ["Si", 0.3333, 0.6667, 0.2033], ["Si", 0.3333, 0.1667, 0.2033], ["Si", 0.5, 0.5, 0.2033], ["Si", 0.6667, 0.8333, 0.2033], ["Si", 0.5, 1.0, 0.2033], ["Si", 0.6667, 0.3333, 0.2033], ["Si", 0.8333, 0.6667, 0.2033], ["Si", 0.8333, 0.1667, 0.2033], ["C", 0.1667, 0.6667, 0.216], ["C", 0.3333, 0.0, 0.216], ["C", 0.1667, 0.1667, 0.216], ["C", 0.3333, 0.5, 0.216], ["C", 0.5, 0.8333, 0.216], ["C", 0.5, 0.3333, 0.216], ["C", 0.6667, 0.6667, 0.216], ["C", 0.8333, 0.0, 0.216], ["C", 0.6667, 0.1667, 0.216], ["C", 0.8333, 0.5, 0.216], ["C", 0.0, 0.8333, 0.216], ["C", 0.0, 0.3333, 0.216], ["H", 0.1667, 0.6667, 0.2376], ["H", 0.3333, 0.0, 0.2376], ["H", 0.1667, 0.1667, 0.2376], ["H", 0.3333, 0.5, 0.2376], ["H", 0.5, 0.8333, 0.2376], ["H", 0.5, 0.3333, 0.2376], ["H", 0.6667, 0.6667, 0.2376], ["H", 0.8333, 0.0, 0.2376], ["H", 0.6667, 0.1667, 0.2376], ["H", 0.8333, 0.5, 0.2376], ["H", 0.0, 0.8333, 0.2376], ["H", 0.0, 0.3333, 0.2376], ["Nb", 0.5243, 0.8943, 0.8966], ["O", 0.8474, 0.6656, 0.5847], ["O", 0.734, 0.7289, 0.9237], ["O", 0.0179, 0.9972, 0.5871], ["O", 0.6806, 0.892, 0.8787], ["Nb", 0.5353, 0.6613, 0.614], ["O", 0.4145, 0.8634, 0.865], ["O", 0.8463, 0.6587, 0.9672], ["O", 0.2219, 0.9667, 0.8623], ["Nb", 0.3601, 0.8516, 0.6116], ["O", 0.969, 0.2755, 0.8771], ["O", 0.4638, 0.034, 0.9182], ["O", 0.1659, 0.1415, 0.6368], ["O", 0.4349, 0.4793, 0.9174], ["O", 0.0243, 0.8177, 0.6343], ["O", 0.7473, 0.2802, 0.9168], ["O", 0.4795, 0.8101, 0.6301], ["O", 0.795, 0.0681, 0.8303], ["O", 0.4528, 0.0918, 0.7221], ["O", 0.1635, 0.92, 0.6956], ["O", 0.6718, 0.1648, 0.6359], ["O", 0.8179, 0.3118, 0.8023], ["O", 0.6813, 0.3249, 0.5867], ["Nb", 0.227, 0.8095, 0.8504], ["O", 0.8062, 0.8052, 0.833], ["O", 0.8165, 0.1635, 0.9671], ["O", 0.9503, 0.8007, 0.8787], ["O", 0.009, 0.5132, 0.586], ["O", 0.4322, 0.73, 0.9155], ["Nb", 0.834, 0.0778, 0.866], ["Zr", 0.8063, 0.134, 0.7847], ["Nb", 0.2917, 0.9757, 0.9404], ["O", 0.2005, 0.3658, 0.9648], ["Nb", 0.8039, 0.6611, 0.8523], ["O", 0.1659, 0.4761, 0.9147], ["Zr", 0.8153, 0.9249, 0.9387], ["O", 0.7677, 0.537, 0.8205], ["O", 0.6248, 0.569, 0.868], ["Nb", 0.077, 0.002, 0.8834], ["O", 0.3021, 0.9595, 0.6333], ["Nb", 0.6655, 0.1566, 0.9447], ["O", 0.4811, 0.982, 0.5851], ["Nb", 0.1364, 0.7858, 0.6643], ["O", 0.6876, 0.0086, 0.9252], ["O", 0.1642, 0.8252, 0.5863], ["Nb", 0.0081, 0.6532, 0.9444], ["O", 0.3205, 0.6681, 0.5863], ["Nb", 0.2982, 0.8986, 0.7155], ["O", 0.8461, 0.4931, 0.6287], ["Nb", 0.9355, 0.9799, 0.8092], ["Nb", 0.6751, 0.3032, 0.8802], ["O", 0.4915, 0.0079, 0.9676], ["O", 0.9977, 0.3538, 0.6303], ["O", 0.1639, 0.6708, 0.6291], ["O", 0.9395, 0.0335, 0.9022], ["Nb", 0.3087, 0.522, 0.9388], ["Nb", 0.9672, 0.6518, 0.6104], ["O", 0.6638, 0.3226, 0.966], ["Nb", 0.1349, 0.4613, 0.8711], ["O", 0.0312, 0.7073, 0.8335], ["O", 0.0542, 0.9078, 0.7932], ["Nb", 0.1371, 0.7914, 0.7873], ["Zr", 0.6553, 0.5331, 0.9362], ["O", 0.2868, 0.8381, 0.8119], ["O", 0.3176, 0.1512, 0.5871], ["O", 0.8289, 0.1755, 0.5867], ["O", 0.1553, 0.8375, 0.9696], ["O", 0.5142, 0.5117, 0.9668], ["O", 0.0057, 0.0533, 0.8512], ["O", 0.326, 0.1303, 0.9657], ["O", 0.011, 0.1668, 0.7972], ["O", 0.1568, 0.6478, 0.8752], ["O", 0.1715, 0.0059, 0.919], ["O", 0.3053, 0.7967, 0.6864], ["O", 0.5826, 0.0555, 0.7781], ["O", 0.2065, 0.8316, 0.7521], ["O", 0.3315, 0.5194, 0.6306], ["O", 0.792, 0.1386, 0.7445], ["O", 0.0699, 0.4669, 0.8356], ["O", 0.6595, 0.6627, 0.6357], ["Nb", 0.5871, 0.0511, 0.7414], ["O", 0.1653, 0.3549, 0.5855], ["O", 0.3307, 0.6595, 0.9668], ["Nb", 0.1701, 0.0303, 0.6128], ["O", 0.8622, 0.5621, 0.9208], ["O", 0.9763, 0.9874, 0.9661], ["O", 0.5127, 0.2846, 0.8608], ["Nb", 0.9148, 0.489, 0.8183], ["Nb", 0.1658, 0.4785, 0.6131], ["O", 0.6721, 0.128, 0.8735], ["O", 0.3125, 0.4707, 0.866], ["O", 0.5023, 0.5146, 0.5868], ["Nb", 0.7944, 0.2872, 0.6139], ["O", 0.0148, 0.5915, 0.7855], ["O", 0.0086, 0.5118, 0.9669], ["O", 0.1807, 0.7695, 0.9256], ["O", 0.4724, 0.8655, 0.7324], ["O", 0.6493, 0.8112, 0.5868], ["Nb", 0.4281, 0.3825, 0.8813], ["O", 0.0018, 0.631, 0.6778], ["O", 0.2569, 0.2146, 0.8845], ["O", 0.7838, 0.927, 0.7867], ["O", 0.6695, 0.8396, 0.9682], ["O", 0.8297, 0.4528, 0.8627], ["O", 0.5744, 0.3672, 0.9071]]}, "definitions": "The barrier for holes is the channel's valence edge less the insulator's, and that for electrons is the insulator's conduction edge less the channel's. By our own rule, the glass's valence edge passes over one filled level for every 20 anions, which in oxides usually puts it 0.2 to 0.7 eV under the highest, and with nitrogen can put it further. Its conduction edge passes over up to as many empty levels that are spread over fewer than ten atoms.", "run_times": ["r²SCAN and HSE06 on the channel's crystal (8 atoms): 8 s on 16 vCPUs (Intel Xeon).", "melt, quench and vibrations of the glass with PET-MAD, 6 runs (100 atoms): 1,898 to 2,114 s each on 4 vCPUs (AMD EPYC).", "r²SCAN relaxation of the glass in the DFT code, 6 runs (100 atoms): 199 to 458 s each on 16 vCPUs (AMD EPYC).", "levels of the glass in the DFT code, once with HSE06 and twice with dielectric-dependent PBE0, 6 runs (100 atoms): 321 to 491 s each on 16 vCPUs (AMD EPYC, Intel Xeon).", "melt and quench of the insulator on the channel with PET-MAD, 10 runs (273 atoms): 690 to 1,683 s each on 16 vCPUs (AMD EPYC, Intel Xeon).", "r²SCAN relaxation of the stack in the DFT code, 10 runs (369 atoms): 214 to 602 s each on 16 vCPUs (AMD EPYC, Intel Xeon)."]}